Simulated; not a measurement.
{"formula": "Rh5Pt4", "space_group": "I4/mmm", "property": "orbital make-up of the electronic states", "method": {"name": "r²SCAN, with Löwdin's projections of the states", "program": "our DFT code", "known_error": "In our tests on 61 crystals, our DFT code and VASP agreed within 0.05 eV on a centre and 1 point on a share nine times in ten, but another choice of orbitals often changes a share by 10 to 60% of itself, and typically moves a centre by 0.1 eV, or by 0.3 for an early metal's d and 0.7 for a metal's p."}, "notes": ["Our DFT code projects the states on free atoms' orbitals, made orthogonal by Löwdin's method, and our own script averages over energy, so counts and shares are approximate.", "A shell's centre is the mean energy of the middle 80% of its filled states, over all its element's atoms, and its marks are the means around their 10% and 90% points. Its count includes its share of the bonds, so a formally empty shell has one too.", "Energies are from the Fermi level, and states are counted down to −12 eV. A shell may have gaps between its marks, so its centre is a mean and needn't be a level. Weight in a distant band can pull a mark far out, and the centre too.", "Densities of states are of both spins, and are converged to about 5%, except beside narrow peaks and in dips. Those at the Fermi level are averaged over about 0.1 eV, so beside a steep edge they take in its tail.", "The rest of the states lies in shells that aren't named, such as most elements' outer s, or in no orbital, as between the atoms. Most metals' empty p shells aren't projected on, so their neighbours' counts and shares take in part of that weight.", "These states are calculated without spin–orbit coupling, which would split Pt 5d.", "The remaining notes are on the crystal's structure and ground state.", "The magnetic orders were compared without spin–orbit coupling, which is strong on Rh, and can change which is lowest."], "caution": "The crystal's structure or ground state is in some doubt; see the notes after the results.", "structure": {"cell": {"a": 8.204, "c": 3.862}, "sites": [["Rh", "2a", 0, 0, 0], ["Rh", "8h", 0.3358, 0.3358, 0], ["Pt", "8i", 0.3282, 0, 0]], "relaxed_in": "r²SCAN", "starting_structure": "a calculated one from the Alexandria database"}, "values": {"filled_shells": {"Rh 4d": {"electrons_per_atom": 8.1, "centre_eV": -2.97, "lower_mark_eV": -5.7, "upper_mark_eV": -0.6}, "Pt 5d": {"electrons_per_atom": 8.9, "centre_eV": -3.76, "lower_mark_eV": -6.2, "upper_mark_eV": -1.0}}, "states_at_the_fermi_level_per_eV_per_atom": 1.64, "mean_states_per_eV_per_atom_in_ranges_from_the_fermi_level": {"−1.5 to 0 eV": 1.23, "−0.3 to 0 eV": 1.42, "0 to 0.3 eV": 1.51, "0 to 1.5 eV": 0.85}, "shares_at_the_fermi_level_percent": {"Rh 4d": 65, "Pt 5d": 32, "the rest": 3}, "states_at_the_fermi_level_per_eV_per_atom_of_its_element": {"Rh 4d": 1.93, "Pt 5d": 1.17}}, "ground_state": {"method": "r²SCAN", "program": "our DFT code", "energy_above_hull_meV_per_atom": 5, "magnetic_order": "ferromagnetic", "kind_of_order_is_decided_in_this_method": false}, "notes_on_the_results": {"notes": ["Within 1.5 eV of the Fermi level the density of states, per eV and atom and averaged over about 0.1 eV, is highest (1.64) at the Fermi level. Within 1.5 eV of the Fermi level it is lowest (0.24) at the upper end of that range.", "The remaining notes are on the crystal's structure and ground state.", "The magnetic order is undecided, since the lowest states are too close to rank with confidence. DFT often gives a metal weak moments that the real one lacks, so this one's may not be real."]}, "run_times": {"this_property": ["Our DFT code, r²SCAN single point with density of states, 2 runs (9 atoms, 19×19×19 k-mesh for the density of states, spin-polarised): 63 s (10×10×10 k-mesh) and 2.9 min (15×15×15 k-mesh) on 16 vCPUs."]}}